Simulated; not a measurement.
{"material": "amorphous Ga₂₁Te₇₉", "family": "selector and phase-change alloys", "design": {"base": "Te", "second": "Ga", "second_percent": 21, "third": null, "third_percent": 0, "fourth": null, "fourth_percent": 0}, "nominal_atomic_percent": {"Ga": 21.0, "Te": 79.0}, "method": "One cell of this glass. A learned potential (a NEP) made a melt of about 100 atoms at 1400 K. The DFT code then cooled it on r²SCAN+rVV10's own forces, from 1200 to 300 K at 14 K/ps under 0.3 GPa, at Γ, with large-core PAW datasets, a cutoff of 300 eV, a smearing of 0.15 eV, steps of 12 fs and a loose convergence of the electrons. It then relaxed the atoms and the volume at 0 K, with its usual datasets. One cell's values scatter about the glass's. The load was chosen to bring six trial glasses near their measured densities when a learned potential cooled them. So fast a quench leaves more disorder than a real glass has, and the composition may really crystallise or unmix. The DFT code calculated the cells in r²SCAN+rVV10 at Γ, without spin. A cell counts as relaxed if no force is over 0.15 eV/Å. A learned potential proposes how the ions follow a strain or a field, and directions in which it slides are pinned. That can leave one cell's modulus a fifth too high. The moduli are Voigt's averages, an upper bound. Neighbours are counted within 0.4 Å of the sum of their covalent radii but not across four-membered rings, and their means are over the atoms. The mean bond length averages each kind of bond's median. The formation energy is from the elements' crystals, in the same build and at the same cutoff but on their own k-meshes, with no correction. The electrons' responses are plain r²SCAN's. ε∞ and the Born charges are by perturbation theory, on a shifted 2×2×2 mesh. The spectrum is the DFT code's, of independent electrons on a 2×2×2 mesh, with the empty bands raised by HSE06's shift. Tauc's line is fitted where α is 100,000 to 400,000 per cm. The index is at 1550 nm, from that spectrum alone. The index leaves out the defects' absorption, below the Tauc gap or under 0.25 eV in r²SCAN. From that cut up to the foot of the range of Tauc's fit, or to 0.2 eV above the cut if that is higher, ε₂ is capped by a curve of Tauc's form, (1 − cut/E)², which is scaled to meet the spectrum there, so that ε₂ falls to zero with no step. That shape is a choice. The cut, and the share of ε₂ that the cap keeps, are the whole glass's. A nearly gapless cell's index can be a fifth from the others'.", "check_against_measurements": "None of these values has been checked against measurements.", "atoms_in_the_cell": {"Ga": 22, "Te": 81}, "density_g_per_cm3": 5.468, "youngs_modulus_gpa": null, "mean_coordination": 2.777, "mean_bond_length_angstrom": 2.725, "formation_energy_ev_per_atom": -0.108, "static_dielectric_constant": 27.486, "refractive_index": 3.928, "tauc_gap_ev": 0.841, "bulk_modulus_gpa": null, "shear_modulus_gpa": null, "electronic_dielectric_constant": 15.485, "hse06_gap_between_levels_at_gamma_ev": 0.495, "failures": [], "structure_relaxed_by_dft": {"cubic_cell_side_angstrom": 15.333, "positions_angstrom": {"Ga": [[1.288, 3.693, 15.327], [3.581, 1.717, 6.919], [8.661, 13.03, 3.335], [5.482, 7.887, 1.507], [14.278, 10.416, 6.98], [13.785, 8.009, 4.101], [10.728, 3.584, 7.791], [14.56, 5.709, 12.802], [0.545, 11.663, 3.649], [6.65, 15.013, 5.975], [10.096, 13.208, 9.647], [3.537, 11.027, 1.475], [8.354, 6.449, 9.636], [10.498, 6.237, 1.982], [9.827, 6.316, 6.068], [13.675, 4.072, 2.751], [14.121, 14.586, 11.119], [1.437, 7.773, 2.9], [6.386, 3.892, 7.377], [5.166, 6.628, 11.095], [12.285, 6.404, 9.215], [0.18, 2.05, 8.288]], "Te": [[8.547, 7.966, 7.591], [2.31, 3.462, 8.366], [7.59, 3.16, 14.746], [4.397, 2.547, 4.554], [7.002, 12.58, 7.07], [14.341, 8.293, 13.314], [12.049, 8.906, 9.735], [0.567, 6.851, 5.253], [1.65, 4.776, 13.033], [0.643, 3.899, 4.119], [4.515, 13.172, 10.035], [14.917, 9.631, 2.229], [11.414, 14.228, 13.578], [0.799, 1.244, 2.62], [9.137, 1.258, 12.051], [14.248, 1.828, 6.018], [12.283, 5.492, 6.722], [14.686, 5.622, 10.107], [10.236, 10.046, 12.834], [9.555, 7.718, 3.867], [6.643, 6.555, 4.6], [2.763, 1.647, 0.676], [10.719, 10.939, 0.198], [0.774, 11.583, 11.459], [6.911, 10.542, 10.063], [12.896, 1.29, 12.151], [12.425, 14.338, 2.898], [5.994, 1.309, 7.986], [11.078, 11.981, 3.214], [8.703, 3.868, 6.072], [14.742, 9.196, 9.27], [1.678, 7.909, 14.357], [3.78, 9.022, 3.192], [1.307, 10.31, 5.789], [12.297, 9.27, 5.734], [8.407, 12.431, 11.55], [2.224, 13.075, 2.299], [7.722, 1.741, 1.989], [13.079, 12.244, 14.668], [12.641, 4.452, 14.001], [7.436, 9.705, 1.71], [12.591, 12.575, 10.293], [13.418, 12.923, 7.376], [6.466, 4.598, 9.944], [7.049, 11.169, 4.265], [7.346, 8.153, 11.528], [10.201, 0.147, 0.495], [6.684, 15.253, 12.388], [4.274, 9.11, 8.226], [13.141, 6.527, 1.965], [9.779, 12.35, 7.209], [4.046, 13.716, 13.938], [3.527, 11.548, 12.342], [13.583, 3.025, 9.871], [4.679, 8.201, 14.304], [4.516, 5.188, 6.002], [5.366, 2.221, 13.471], [3.0, 7.821, 10.337], [5.965, 15.032, 1.221], [8.799, 0.029, 4.544], [4.554, 14.826, 4.352], [8.201, 13.42, 0.587], [9.412, 0.42, 9.376], [10.396, 4.828, 10.222], [14.472, 13.631, 4.685], [3.073, 11.629, 7.833], [5.339, 5.635, 13.546], [1.789, 10.645, 14.862], [2.083, 5.334, 1.995], [9.293, 6.837, 15.082], [2.574, 14.686, 6.303], [5.782, 11.437, 0.103], [11.764, 2.812, 3.954], [11.771, 1.151, 7.722], [10.268, 3.663, 1.764], [11.317, 7.496, 13.285], [2.972, 0.094, 10.503], [0.61, 14.821, 9.114], [0.233, 13.707, 13.13], [14.164, 2.745, 0.471], [6.341, 5.526, 2.051]]}}, "notes_on_the_results": {"why_null": "Values of youngs_modulus_gpa, bulk_modulus_gpa and shear_modulus_gpa that aren't known to be sound are left out."}, "run_times": ["melt and quench on a learned NEP in LAMMPS, and an anneal on PET-MAD-S 1.6, of which only 4 hot melts are used here, 6 runs (97 to 104 atoms): 802 to 1,197 s each on 4 vCPUs (AMD EPYC).", "r²SCAN+rVV10 dynamics in the DFT code, for one of a quench's four stages, 16 runs (97 to 104 atoms): 160 to 202 s each on one H100.", "r²SCAN+rVV10 relaxation, 4 runs (97 to 104 atoms): 118 to 466 s each on 8 vCPUs (AMD EPYC, Intel Xeon).", "r²SCAN optical spectrum and HSE06 levels in the DFT code, 4 runs (97 to 104 atoms): 131 to 295 s each on 16 vCPUs (AMD EPYC, Intel Xeon).", "r²SCAN+rVV10 elastic constants in the DFT code, with the ions' moves proposed by the learned potential PET-MAD-S 1.6, 4 runs (97 to 104 atoms): 211 to 283 s each on 16 vCPUs (AMD EPYC, Intel Xeon).", "r²SCAN response to a field in the DFT code, 3 runs (97 to 104 atoms): 24 to 29 s each on one H100.", "r²SCAN+rVV10 force constants in the DFT code, along moves proposed by the learned potential PET-MAD-S 1.6, 3 runs (97 to 104 atoms): 123 to 371 s each on 16 vCPUs (AMD EPYC, Intel Xeon)."]}